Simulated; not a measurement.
{"formula": "SrBiSb", "space_group": "P2_1/m", "property": "electric field gradients and quadrupole couplings", "method": {"name": "r²SCAN+rVV10", "program": "dft", "known_error": "In our tests on 74 crystals, 83 quadrupole couplings of various elements lay typically 10% from the measured ones, and within 25% four times in five, though small ones can be far off."}, "notes": ["The gradients are for atoms at rest. Vzz is the tensor's principal value of largest size. A coupling is the size of eQVzz/h, for the isotope's tabulated quadrupole moment Q (Stone, IAEA, INDC(NDS)-0833, 2021, and for Bi arXiv:2503.19488). The gradients are calculated with harder PAW data than usual, which can change the gradients at elements other than Bi by about a tenth.", "Spin–orbit coupling is left out, which can move the gradients at and beside Bi and Sb. In our tests it moved some heavy elements' by next to nothing, and Bi's in Bi₂Se₃ by over half."], "caution": "Some of these results are doubtful; see the notes after them.", "structure": {"cell": {"a": 4.909, "b": 4.427, "c": 9.272, "beta": 103.52}, "sites": [["Sr", "2e", 0.0926, 0.25, 0.203], ["Bi", "2e", 0.7063, 0.25, 0.4801], ["Sb", "2e", 0.4479, 0.25, 0.8895]], "relaxed_in": "r²SCAN+rVV10", "starting_structure": "a calculated one, made by putting other elements into a structure from the Materials Project or the Crystallography Open Database and relaxing it with the learned potential PET-OMat"}, "values": {"sites": {"Sr": {"Vzz_1e21_V_per_m2": 1.99, "asymmetry": 0.06, "isotope": "87Sr", "quadrupole_coupling_size_MHz": 14.7, "highest_NQR_line_MHz": 2.45}, "Bi": {"Vzz_1e21_V_per_m2": -81.8, "asymmetry": 0.13, "Vzz_axis": "at 89° to its shortest bond (to Bi)", "isotope": "209Bi", "quadrupole_coupling_size_MHz": 835, "highest_NQR_line_MHz": 139}, "Sb": {"Vzz_1e21_V_per_m2": -46.5, "asymmetry": 0.02, "isotope": "121Sb", "quadrupole_coupling_size_MHz": 611, "highest_NQR_line_MHz": 183}}}, "ground_state": {"method": "r²SCAN+rVV10", "program": "dft", "energy_above_hull_meV_per_atom": 4, "magnetic_order": "none"}, "notes_on_the_results": {"notes": ["By Löwdin's projections, Bi's p orbital along the axis of Vzz holds 1.37 electrons, and the two across it 0.97 each on average. These counts move charge from anions to cations, so they compare only between sites with like neighbours, and to about 0.03 electron. In our tests such counts followed large changes of a gradient, but not always those of about 10%.", "At Sr and Sb, a coarser mesh of k-points may change the gradient by up to a quarter, or by 0.04 × 10²¹ V/m² where it is small."]}, "run_times": {"this_property": ["r²SCAN+rVV10 single point with electric field gradients, 2 runs (6 atoms, 800 eV cutoff): 49 s (1,008 k-points) and 98 s (2,002 k-points) on 16 vCPUs (Intel Xeon).", "r²SCAN+rVV10 single point (6 atoms, 480 k-points): 16 s on 16 vCPUs (Intel Xeon).", "Together these used 43 vCPU-minutes."]}}